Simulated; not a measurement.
{"fragment": "NH2NH", "formula": "H3N2", "covered_by": "acac*, 3 in the cell, or 1.8 a nm²", "abbreviations": {"acac": "acetylacetonate, C5H7O2"}, "face": "Ru(10-15)", "about": "Part of a network of reactions for the thermal atomic layer deposition of Ru on itself. The slab was cut from the crystal at rev-vdW-DF2's lattice (a = 2.711, c = 4.276 Å), and is 7.2 Å thick, with its lowest 50% of atoms held. It has narrow (0001) terraces, between steps of both close-packed sorts. In rev-vdW-DF2's tests of this slab with Cl, CO and an adatom, a finer k-mesh than the energies' moved an energy of adsorption by up to 0.01 eV (0.6%), a wider cell (where the site was the same) by 0.01 eV (0.6%), and more held layers by 0.13 eV (7.0%), where the percentages are of those energies' mean size.", "method": "Plane-wave PAW DFT in our DFT code. rev-vdW-DF2 made the structures and vibrations, from starts that learned potentials proposed, and r²SCAN+rVV10, optB88-vdW and RPBE are single points on those structures. optB88-vdW is close kin to rev-vdW-DF2, so their agreement shows little. RPBE has no dispersion, so it binds large fragments too weakly, to the slab and to each other. A star marks what is adsorbed. Energies are electronic, with no zero-point energy unless they say so. PET-MAD ran with D3 dispersion. The slab is Ru100, with its lowest 50 atoms held, in a cell of 1.69 nm² by 25 Å, with a dipole correction. Its k-mesh is 2×2 shifted for structures and 2×2 shifted for energies, which are extrapolated from a Gaussian smearing of 0.2 eV. Each energy had a search for lower electronic states. rev-vdW-DF2's also tested for a magnet, and the other methods have spin only where it found one. In a bond or a structure the slab's atoms are marked (s) and the layer's (l), and z is from the slab's highest atom under the layer alone. Atoms count as bonded within 1.22 times the sum of their covalent radii plus 0.1 Å, and hollows of different stacking aren't told apart. Wavenumbers are with the slab held still, so by the reduced mass the stretch of a bond to one of its atoms is too low, by up to about half where that atom is much the lighter. The layer is held still too, so the stretch of a heavy atom's bond to one of its light atoms can be several times too low. The layer's copies are spectators, and whatever the equation names is added to them. Every structure has that same count, which stay whole on the slab but are arranged anew, and its energy is taken against the layer alone, as its own search arranged it, which needn't be the lowest way. What is added can squeeze the spectators into the rest of a small cell, which can cost more than on a wide face at this coverage. Only a metal atom that is added, bare or in a complex, may bond to spectators, and not if one of its ligands is their like. Any other bond to one counts as another species, and so as another step. Whether such a layer would form, or last at a process's temperature, isn't tested here.", "the_layer_alone_in_rev-vdW-DF2": {"copies_by_their_bonds": {"C to 1 Ru (×2); O to 1 Ru; O to 2 Ru": 1, "O to 2 Ru (×2)": 1, "C to 1 Ru (×2); O to 1 Ru (×2)": 1}}, "known_errors": ["Against 9 binding energies of H, O and small molecules on Ru, Rh and Ir, derived from measurements, the mean absolute error was 0.33 eV (29% of the mean size) in rev-vdW-DF2, 0.49 (43%) in r²SCAN+rVV10, 0.33 (29%) in optB88-vdW and 0.29 (25%) in RPBE. In rev-vdW-DF2, all of them were too strong. RPBE's error is mostly that of NH₃ and two alkanes, which it binds too weakly or not at all. In rev-vdW-DF2, 7 differences between them of over 0.2 eV (0.61 on average) were 25% off, and 100% had the right sign. So rev-vdW-DF2 missed our pass mark (0.2 eV and 25%, with differences under 50% off and 85% right in sign). Trends between faces are barely tested. No measured case had a halogen, a precursor or a large ligand, or was on Mo or a compound.", "That check is of clean faces. Among spectators only two values were checked, water's binding among O on Ru and CO's barrier to burning among O on Rh (with 0.44 of a layer, against the measured 0.5), and the mean absolute error was 0.18 eV (20% of the mean size) in rev-vdW-DF2, 0.33 (37%) in r²SCAN+rVV10, 0.18 (21%) in optB88-vdW and 0.27 (30%) in RPBE. These are too few for a pass.", "A lower arrangement may exist. A fragment that is no step's reactant has seldom had such a start.", "Of 161 random states and tops on covered faces, a search twice as long from another seed found one lower by over 0.1 eV for 29 (18%), by 1.12 eV at most, and only a higher one for 25. It found one for 1 of the 2 that had none.", "In 14 random cases with no spin in the narrower cells, VASP's r²SCAN+rVV10 gave the saddles' heights over their two ends within 0.008 eV of this program's on average (1.0% of their mean size), and 0.04 eV at worst."], "search": "The learned potential PET-MAD relaxed 66 starts, and then 64 changes to the lowest. Some were set aside, as it bonded to a spectator (1 start). Another learned potential relaxed the lowest again. DFT relaxed 4 of the proposed structures.", "reaction": "2 NH3(g) → NH2NH* + 1.5 H2(g)", "its_energy_eV": {"covered": {"rev-vdW-DF2": -0.19, "r²SCAN+rVV10": -0.25, "optB88-vdW": -0.07, "RPBE": 1.22, "range": "1.47 eV, 340% of their mean size (0.18 eV without RPBE)", "signs": "differ, but only by RPBE's"}, "clean": {"rev-vdW-DF2": -0.06, "r²SCAN+rVV10": -0.06, "optB88-vdW": -0.03, "RPBE": 0.94}}, "rise_from_the_clean_face_eV": {"rev-vdW-DF2": -0.12, "r²SCAN+rVV10": -0.2, "optB88-vdW": -0.04, "RPBE": 0.28, "range": "0.48 eV, 300% of their mean size (0.16 eV without RPBE)", "signs": "differ, but only by RPBE's"}, "in_rev-vdW-DF2": {"bonded": "N to 2 Ru; N to 1 Ru", "bonded_on_the_clean_face": "N to 2 Ru; N to 1 Ru", "bonds_to_the_slab_Å": {"N1–Ru(s)": [2.08, 2.1], "N3–Ru(s)": [2.16]}, "own_bonds_Å": {"N1–H2": 1.02, "N1–N3": 1.42, "N3–H4": 1.02, "N3–H5": 1.03}, "bader_charge_e": -0.15, "bader_charges_e": {"N1": -0.69, "H2": 0.39, "N3": -0.69, "H4": 0.4, "H5": 0.45}, "work_function_eV": {"the_layer_alone": 4.04, "with_it": 4.04}, "wavenumbers_cm-1": "129 187 297 347 428 563 616 845 1012 1097 1331 1559 3237 3374 3414", "to_the_nearest_spectators_Å": ["H5–O(l) 2.14", "H4–O(l) 3.20", "H2–H(l) 3.43"], "structure_Å": "N1 0.00 0.00 1.51; H2 0.62 0.26 2.29; N3 -0.53 -1.31 1.69; H4 -0.20 -1.80 2.52; H5 -1.55 -1.40 1.53; Ru(s) 0.77 -1.16 -0.03; Ru(s) -0.60 1.24 -0.07; O(l) -3.11 -2.81 1.12; O(l) 2.02 -4.04 1.97; H(l) 3.79 1.32 1.56"}, "notes": ["Some of the clean face's values are from a cell of another width."], "run_times": ["a search for a fragment's layers with the learned potential PET-MAD (240 atoms): 7,437 s on 16 vCPUs (AMD EPYC).", "anneals by molecular dynamics, and relaxations with a learned potential, and not DFT (142 atoms): 126 s on one shared H100.", "relaxations with a learned potential, and not DFT, 2 runs (142 to 147 atoms): 1 to 3 s each on one shared H100.", "rev-vdW-DF2 relaxation of a slab in our DFT code, 8 runs (142 to 147 atoms): 330 to 2,534 s each on 16 vCPUs (AMD EPYC, Intel Xeon).", "rev-vdW-DF2 single point on a slab in our DFT code, with a search for lower electronic states, 4 runs (142 to 147 atoms): 78 to 2,227 s each on 16 vCPUs (AMD EPYC, Intel Xeon).", "a search for a fragment's poses with the learned potential PET-MAD (105 atoms): 192 s on 16 vCPUs (Intel Xeon).", "a search for a fragment's poses among spectators with the learned potential PET-MAD (147 atoms): 1,288 s on 16 vCPUs (AMD EPYC).", "r²SCAN+rVV10 single point on a slab in our DFT code, with a search for lower electronic states, 2 runs (142 to 147 atoms): 825 to 1,121 s each on 16 vCPUs (Intel Xeon).", "optB88-vdW single point on a slab in our DFT code, with a search for lower electronic states, 2 runs (142 to 147 atoms): 126 to 242 s each on 16 vCPUs (Intel Xeon).", "RPBE single point on a slab in our DFT code, with a search for lower electronic states, 2 runs (142 to 147 atoms): 64 to 138 s each on 16 vCPUs (AMD EPYC, Intel Xeon).", "rev-vdW-DF2 force constants of an adsorbate by finite differences in our DFT code (147 atoms): 1,613 s on 16 vCPUs (Intel Xeon)."]}